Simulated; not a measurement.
{"formula": "Hf4InSnB2", "space_group": "P-6m2", "property": "Mössbauer parameters", "of": {"nucleus": "119Sn"}, "method": {"name": "r²SCAN", "program": "dft", "known_error": "In our tests its isomer shifts missed 27 measured ones by 0.12 mm/s on average, and its splittings were typically a quarter off, and too large for tin(II)."}, "notes": ["The parameters are for atoms at rest. Velocities are for the γ ray of 23.87 keV. The splitting has the sign of eQVzz, for the excited level's tabulated quadrupole moment Q of −132 mb (Stone, IAEA, INDC(NDS)-0833, 2021).", "The isomer shift is against CaSnO₃ or SnO₂, from the density at the nucleus by a straight line that is fitted to the measured shifts of 27 sites. How well it ranks similar crystals hasn't been tested.", "Spin–orbit coupling is left out, which can move the gradients at and beside Hf, In and Sn. In our tests it moved some heavy elements' by next to nothing, and Bi's in Bi₂Se₃ by over half."], "structure": {"cell": {"a": 3.423, "c": 14.832}, "sites": [["Hf", "2g", 0, 0, 0.3386], ["Hf", "2h", "1/3", "2/3", 0.1687], ["In", "1a", 0, 0, 0], ["Sn", "1d", "1/3", "2/3", 0.5], ["B", "2i", "2/3", "1/3", 0.2537]], "relaxed_in": "r²SCAN", "starting_structure": "a calculated one from the Open Quantum Materials Database"}, "values": {"sites": {"Sn": {"isomer_shift_mm_per_s": 2.08, "quadrupole_splitting_mm_per_s": 2.73, "Vzz_1e21_V_per_m2": -32.9, "asymmetry": 0, "Vzz_axis": "along c"}}}, "ground_state": {"method": "r²SCAN", "program": "dft", "energy_above_hull_meV_per_atom": 69, "magnetic_order": "none"}, "notes_on_the_results": {"notes": ["By Löwdin's projections, Sn's valence shell holds 1.44 s and 2.83 p electrons, of which the p orbital along the axis of Vzz holds 1.21 electrons, and the two across it 0.81 each on average. These counts move charge from anions to cations, so they compare only between sites with like neighbours, and to about 0.03 electron. In our tests such counts followed large changes of a gradient, but not always those of about 10%. In a few test crystals an s electron was worth about +3.6 mm/s of shift, and a p electron −0.4."]}, "run_times": {"this_property": ["r²SCAN single point with electric field gradients (8 atoms, 3,456 k-points): 25 s on 16 vCPUs (AMD EPYC).", "r²SCAN single point with electric field gradients (8 atoms, 1,805 k-points): 52 s on 4 vCPUs (AMD EPYC).", "r²SCAN single point (8 atoms, 900 k-points): 46 s on 4 vCPUs (AMD EPYC).", "Together these used 13 vCPU-minutes."]}}